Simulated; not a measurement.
{"formula": "C12H12BN8Tl", "space_group": "P-1", "property": "band gap", "method": {"name": "HSE06, without phonons or spin–orbit coupling, but for the values that name the coupling", "program": "dft", "known_error": "In our tests on 56 compounds of Tl, Pb or Bi, HSE06 without spin–orbit coupling missed the measured gap by 0.5 eV on average, and was usually too wide."}, "notes": ["HSE06's band edges were sought on its k-mesh, at points where the ground state's bands lie at or near their edges, and where its own levels pointed to a narrower gap. So a place that symmetry doesn't fix is usually taken from those bands, and is only rough.", "The change that spin–orbit coupling makes to the gap is from HSE06 made self-consistent with it.", "In our tests on 16 gaps under 4 eV, HSE06 with the coupling was 0.2 eV narrower than measured on average, and it can be 1 eV narrower in an ionic crystal.", "Coordinates of k are in the reciprocal axes of the conventional cell."], "structure": {"cell": {"a": 8.27, "b": 8.737, "c": 10.159, "alpha": 92.44, "beta": 100.66, "gamma": 104.99}, "sites": [["Tl", "2i", 0.0367, 0.3221, 0.1241], ["B", "2i", 0.3998, 0.2877, 0.7227], ["C", "2i", 0.1597, 0.6939, 0.3157], ["C", "2i", 0.1997, 0.0326, 0.7872], ["C", "2i", 0.2026, 0.3025, 0.4944], ["C", "2i", 0.2003, 0.0903, 0.3792], ["C", "2i", 0.2511, 0.4855, 0.8076], ["C", "2i", 0.2511, 0.0727, 1.0027], ["C", "2i", 0.3045, 0.0956, 0.5017], ["C", "2i", 0.3035, 0.7464, 0.1608], ["C", "2i", 0.3195, 0.6789, 0.3661], ["C", "2i", 0.3502, 0.2024, 0.9572], ["C", "2i", 0.3834, 0.7071, 0.7459], ["C", "2i", 0.4676, 0.5975, 0.7178], ["N", "2i", 0.1371, 0.2214, 0.3753], ["N", "2i", 0.1569, 0.967, 0.8949], ["N", "2i", 0.1503, 0.7368, 0.1864], ["N", "2i", 0.2476, 0.6356, 0.8025], ["N", "2i", 0.3056, 0.2319, 0.5759], ["N", "2i", 0.3168, 0.1761, 0.8189], ["N", "2i", 0.3824, 0.4554, 0.7581], ["N", "2i", 0.4121, 0.7129, 0.2664], ["H", "2i", 0.0535, 0.6806, 0.366], ["H", "2i", 0.1475, 0.9797, 0.6853], ["H", "2i", 0.1594, 0.3948, 0.8449], ["H", "2i", 0.1649, -0.0004, 0.2958], ["H", "2i", 0.1806, 0.4139, 0.5252], ["H", "2i", 0.2421, 0.0485, 0.1045], ["H", "2i", 0.3411, 0.7786, 0.0673], ["H", "2i", 0.3756, 0.0149, 0.5423], ["H", "2i", 0.3757, 0.6518, 0.4637], ["H", "2i", 0.4146, 0.8325, 0.7323], ["H", "2i", 0.4383, 0.3099, 1.0101], ["H", "2i", 0.42, 0.3915, 0.3246]], "relaxed_in": "r²SCAN+rVV10", "starting_structure": "a measured one from the Crystallography Open Database"}, "values": {"band_gap_eV": 5.2, "gap_type": "indirect", "valence_top_at": "near k = (0.18, 0.23, 0.04)", "conduction_bottom_at": "zone-boundary point k = (−0.5, 0.5, 0.5)", "least_direct_gap_eV": 5.26, "least_direct_gap_at": "near k = (0.5, −0.33, 0.33)", "band_gap_with_spin_orbit_eV": 5.04, "least_direct_gap_with_spin_orbit_eV": 5.1}, "ground_state": {"method": "r²SCAN+rVV10", "program": "dft", "energy_above_hull_meV_per_atom": 178, "band_gap_eV": 4.44, "band_gap_with_spin_orbit_eV": 4.31, "magnetic_order": "none"}, "run_times": {"this_property": ["HSE06 single point with band energies, 2 runs (68 atoms): 38 s (8 k-points, bands at 3 k-points) and 46 s (12 k-points, bands at 8 k-points) on 32 vCPUs (AMD EPYC).", "HSE06+SOC single point with band energies (68 atoms, 8 k-points, bands at 3 k-points): 12 min on 8 vCPUs (AMD EPYC).", "Together these used 2.4 vCPU-hours."]}}